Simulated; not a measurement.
{"material": "7 layers of MoS₂, stacked as AbA BcB CaC AbA BcB CaC AbA", "series": ["7 layers of MoS₂: the stacking changes", "MoS₂ in rhombohedral (ABC) stacking: the number of layers changes"], "method": "Plane-wave PAW DFT in VASP, with static nuclei and a dipole correction, for a free-standing stack. It's relaxed in r²SCAN+rVV10 at 380 eV and 12×12 k-points, and again in each of rev-vdW-DF2, optB86b-vdW and LDA, on that method's own lattice. The lattice is the lone layer's. HSE06-D3(BJ) gives single points on the r²SCAN+rVV10 structures, at 350 eV and 6×6 k-points. Levels are generalised Kohn–Sham ones, on the mesh and the lines of symmetry, or for HSE06 on its mesh and at the main method's edges and valleys. Spin–orbit coupling is left out unless it's named, and starts with spin were tried in r²SCAN+rVV10. Each layer's type of structure is assumed, and it may never have been made in that form. The stacking is chosen, and keeps its threefold symmetry. It needn't be the lowest. The FFT grids are set by hand, so that compared runs share them, and VASP warns wherever one is under its accurate size.", "definitions": "A stacking's letters are its planes' sites from the bottom, with capitals for the anions and a space between layers. Two layers are parallel if the sites run the same way from the first plane of each to its second. The binding energy is against the layers alone on the same lattice, per area of one interface, and a spacing is between the facing planes of atoms. The potential's step is the electrostatic potential in the vacuum above less that below, and so is positive where the dipole points up. An electron's vacuum level is that much higher below than above. The polarisation is the dipole per area, which is ε₀ times the step. The moved electrons are those that cross the middle of a gap as the layers are put together.", "known_errors": ["Against measurements, r²SCAN+rVV10's mean absolute error, as a share of their mean, is 16% for the steps of BN's and four dichalcogenides' parallel stacks of 2 to 6 layers (chiefly Wang et al., arXiv:2108.07659, and Cao et al., arXiv:2407.20303; 14 values, mostly too low; 18% in changes between like cases, with 13 of 16 the right way; mark met); 0.3% for hexagonal layers' lattice constants, against their bulk crystals' (11 values, mostly too high; 2.2% in changes between like cases, with 53 of 53 the right way; mark met); 1.6% for the distances between layers' middles, against their bulk crystals' (13 values, mostly too high; 3.4% in changes between like cases, with 67 of 67 the right way; mark met). The marks are our own, and were set beforehand.", "r²SCAN+rVV10's steps are 10% off measured ones in bilayers and 20% in thicker stacks, for BN and dichalcogenides. It puts MoS₂'s above those of WS₂, MoSe₂ and WSe₂, where the one study of all four puts it lowest.", "The LDA has no long-range dispersion. Its binding energies in an early sample of bilayers differ from r²SCAN+rVV10's by 34% (144 cases, mostly below, and 50% at worst).", "Band edges and gaps weren't checked against measurements. These methods' gaps, HSE06's included, are usually under a free layer's quasiparticle gap."], "layers": [{"layer": "MoS₂", "structure": "trigonal prismatic (H)", "r²SCAN+rVV10": {"own_lattice_constant_A": 3.171, "strain_percent": 0.0, "size_of_its_own_step_V": 0.0}}], "each_layer_against_the_one_below": ["parallel", "parallel", "parallel", "parallel", "parallel", "parallel"], "lattice_constant_A": {"r²SCAN+rVV10": 3.171, "rev-vdW-DF2": 3.163, "optB86b-vdW": 3.161, "LDA": 3.12}, "binding_energy_meV_per_A2": {"r²SCAN+rVV10": 22.2, "LDA": 12.55}, "spacings_from_the_bottom_A": {"r²SCAN+rVV10": [3.104, 3.092, 3.089, 3.089, 3.093, 3.104], "rev-vdW-DF2": [3.016, 3.016, 3.017, 3.017, 3.016, 3.017], "optB86b-vdW": [3.036, 3.035, 3.035, 3.035, 3.035, 3.036], "LDA": [2.891, 2.895, 2.895, 2.895, 2.894, 2.892]}, "potential's_step_mV": {"r²SCAN+rVV10": -336.8, "rev-vdW-DF2": -379.2, "optB86b-vdW": -356.0, "LDA": -500.2, "HSE06-D3(BJ)": -308.7}, "methods_agree_on_its_sign": "yes", "polarisation_pC_per_m": {"r²SCAN+rVV10": -2.982, "rev-vdW-DF2": -3.358, "optB86b-vdW": -3.152, "LDA": -4.429, "HSE06-D3(BJ)": -2.733}, "rise_of_the_mean_potential_at_the_atoms_from_each_layer_to_the_next_mV": {"r²SCAN+rVV10": [-46.6, -56.0, -56.8, -56.9, -56.8, -62.3], "rev-vdW-DF2": [-53.0, -63.1, -63.1, -63.2, -63.3, -71.5], "rev-vdW-DF2 with spin–orbit coupling": [-53.0, -63.1, -63.1, -63.1, -63.3, -71.4], "optB86b-vdW": [-50.2, -59.2, -59.4, -59.4, -59.4, -66.6], "LDA": [-68.5, -83.2, -83.1, -83.0, -83.2, -96.4], "HSE06": [-43.0, -51.4, -52.0, -52.2, -52.1, -56.8]}, "electrons_moved_up_across_each_gap_1e12_per_cm2": {"r²SCAN+rVV10": [1.67, 1.77, 1.78, 1.78, 1.77, 1.83]}, "gap_eV": {"r²SCAN+rVV10": 0.884, "rev-vdW-DF2": 0.766, "rev-vdW-DF2 with spin–orbit coupling": 0.738, "optB86b-vdW": 0.812, "LDA": 0.564, "HSE06": 1.312}, "valence_and_conduction_edges_against_the_vacuum_above_eV": {"r²SCAN+rVV10": [-5.603, -4.719], "rev-vdW-DF2": [-5.621, -4.855], "rev-vdW-DF2 with spin–orbit coupling": [-5.618, -4.88], "optB86b-vdW": [-5.59, -4.778], "LDA": [-5.534, -4.971], "HSE06": [-5.831, -4.519]}, "their_places": {"r²SCAN+rVV10": ["Γ, with 0%, 0%, 2%, 10%, 30%, 42% and 15% on the layers from the bottom", "K, with 100%, 0%, 0%, 0%, 0%, 0% and 0% on the layers from the bottom"], "rev-vdW-DF2 with spin–orbit coupling": ["Γ, with 0%, 0%, 1%, 7%, 28%, 46% and 18% on the layers from the bottom", "0.56 of the way from Γ to K, with 30%, 39%, 22%, 7%, 2%, 0% and 0% on the layers from the bottom"], "HSE06": ["Γ, with 0%, 0%, 3%, 12%, 32%, 40% and 13% on the layers from the bottom", "K, with 100%, 0%, 0%, 0%, 0%, 0% and 0% on the layers from the bottom"]}, "r²SCAN+rVV10_structure": {"cell_A": [[2.7463, -1.5856, 0.0], [2.7463, 1.5856, 0.0], [0.0, 0.0, 56.0]], "fractional_positions": {"S": "0.0000 0.0000 0.1394; 0.0000 0.0000 0.1950; 0.3333 0.3333 0.2505; 0.3333 0.3333 0.3061; 0.6667 0.6667 0.3614; 0.6667 0.6667 0.4170; 0.0000 0.0000 0.4722; 0.0000 0.0000 0.5278; 0.3333 0.3333 0.5830; 0.3333 0.3333 0.6386; 0.6667 0.6667 0.6939; 0.6667 0.6667 0.7495; 0.0000 0.0000 0.8050; 0.0000 0.0000 0.8606", "Mo": "0.3333 0.3333 0.1672; 0.6667 0.6667 0.2783; 0.0000 0.0000 0.3892; 0.3333 0.3333 0.5000; 0.6667 0.6667 0.6108; 0.0000 0.0000 0.7217; 0.3333 0.3333 0.8328"}}, "run_times": ["r²SCAN+rVV10 relaxation in VASP, 3 runs (3 atoms): 91 to 177 s each on 8 vCPUs (AMD EPYC).", "r²SCAN+rVV10 relaxation in VASP (21 atoms): 1,376 s on 32 vCPUs (AMD EPYC).", "r²SCAN+rVV10 single point and bands in VASP (21 atoms): 620 s on 32 vCPUs (AMD EPYC).", "rev-vdW-DF2 relaxation in VASP, 2 runs (3 atoms): 71 to 79 s each on 8 vCPUs (AMD EPYC).", "rev-vdW-DF2 relaxation in VASP (21 atoms): 365 s on 32 vCPUs (AMD EPYC).", "rev-vdW-DF2 single point and bands in VASP (21 atoms): 413 s on 32 vCPUs (AMD EPYC).", "rev-vdW-DF2 single point and bands with spin–orbit coupling in VASP (21 atoms): 1,518 s on 32 vCPUs (Intel Xeon).", "optB86b-vdW relaxation in VASP, 2 runs (3 atoms): 59 to 70 s each on 8 vCPUs (AMD EPYC).", "optB86b-vdW relaxation in VASP (21 atoms): 272 s on 32 vCPUs (AMD EPYC).", "optB86b-vdW single point and bands in VASP (21 atoms): 320 s on 32 vCPUs (Intel Xeon).", "LDA relaxation in VASP, 2 runs (3 atoms): 29 to 36 s each on 8 vCPUs (AMD EPYC).", "LDA relaxation in VASP (21 atoms): 650 s on 32 vCPUs (AMD EPYC).", "LDA single point and bands in VASP (21 atoms): 341 s on 32 vCPUs (AMD EPYC).", "r²SCAN+rVV10 single points with spin in VASP (21 atoms): 1,419 s on 32 vCPUs (AMD EPYC).", "r²SCAN+rVV10 single points of the layers, together and alone, in VASP (21 atoms): 655 s on 32 vCPUs (AMD EPYC).", "HSE06-D3(BJ) single point in VASP (21 atoms): 3,649 s on 32 vCPUs (Intel Xeon)."]}